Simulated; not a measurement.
{"material": "amorphous Ta₅₁Si₃₁Ti₁₀Ga₈ oxide", "family": "optical oxide films and glasses", "design": {"base": "Ta", "second": "Ga", "second_percent": 8, "third": "Si", "third_percent": 31, "fourth": "Ti", "fourth_percent": 10}, "nominal_atomic_percent": {"Ga": 2.49, "O": 68.9, "Si": 9.64, "Ta": 15.86, "Ti": 3.11}, "method": "One cell of this glass, which learned potentials quenched from the melt and DFT then relaxed. One cell's values scatter about the glass's. Springs kept the hot anions from pairing. So fast a quench leaves more disorder than a real glass has, and the composition may really crystallise or unmix. VASP then calculated the cells in r²SCAN+rVV10 at one k-point, without spin. A cell counts as relaxed if no force is over 0.15 eV/Å. A learned potential proposes how the ions follow a strain or a field, and directions in which it slides are pinned. That can leave one cell's modulus a fifth too high. The moduli are Voigt's averages, an upper bound. Neighbours are counted within 1.32 times the cation's usual distance to its three nearest anions, and their means are over the cations. The mean bond length averages each kind of bond's median. The formation energy is from the elements' crystals and molecules, whose runs had their own cutoff and k-meshes, with no correction. The electrons' responses are plain r²SCAN's. The spectrum is of independent electrons on a finer mesh, with the empty bands raised by HSE06's shift. Tauc's line is fitted where α is 30,000 to 200,000 per cm, and no gap is given where it ends well below the cells' lowest transitions. The index is at 633 nm, from ε∞ in a finite field, with that spectrum's dispersion.", "check_against_measurements": {"summary": "Against measurements on dense films and bulk glasses of oxides and oxynitrides, this method's mean error, and its root-mean-square error in a change, were: density 1% low and 5% (45 cases); Young's modulus 18% low and 21% (29 cases); index 1% high and 3% (34 cases); dielectric constant κ 3% low and 37% (76 cases); Tauc gap 13% low and 23% (31 cases, and 1 with no value). Over amorphous materials of all sorts, they were 1% high and 2% for 50 bond lengths, and 1% high and 13% for 53 coordination numbers. No formation energy or thermal conductivity was compared.", "properties": {"density": {"bar": "met", "least_change_taken_as_resolved": "12%"}, "Young's modulus": {"bar": "missed, with an error in a change of 21% (23% among films), against a bar of 11% and 64% for predicting no change", "least_change_taken_as_resolved": "26%"}, "refractive index": {"bar": "missed, with an error in a change of 4.1% among films, against a bar of 3.5% and 19% for predicting no change", "least_change_taken_as_resolved": "7%"}, "dielectric constant κ": {"bar": "missed, with an error in a change of 37% (45% among films), against a bar of 15% and 90% for predicting no change", "least_change_taken_as_resolved": "57%"}, "Tauc gap": {"bar": "missed, with an error in a change of 23%, against a bar of 9% and 39% for predicting no change", "least_change_taken_as_resolved": "26%"}, "mean bond length": {"bar": "missed, with an error in a change of 2.7% among films, against a bar of 2% and 22% for predicting no change", "least_change_taken_as_resolved": "4%"}, "mean coordination number": {"bar": "missed, with an error in a change of 13% (15% among films), against a bar of 10% and 69% for predicting no change", "least_change_taken_as_resolved": "17%"}}}, "atoms_in_the_cell": {"Ga": 3, "O": 66, "Si": 9, "Ta": 15, "Ti": 3}, "density_g_per_cm3": 5.48, "youngs_modulus_gpa": 74.311, "mean_coordination": 4.867, "mean_bond_length_angstrom": 1.849, "formation_energy_ev_per_atom": -2.93, "static_dielectric_constant": 11.542, "refractive_index": 1.906, "tauc_gap_ev": 4.509, "bulk_modulus_gpa": 39.008, "shear_modulus_gpa": 31.421, "electronic_dielectric_constant": 3.513, "hse06_gap_between_levels_at_gamma_ev": 4.346, "failures": [], "structure_from_the_learned_potential": {"cubic_cell_side_angstrom": 11.027, "positions_angstrom": {"Ga": [[8.039, 8.316, 3.538], [8.538, 5.457, 7.393], [8.684, 8.658, 6.339]], "O": [[1.646, 3.132, 7.498], [1.322, 10.661, 10.272], [5.144, 7.442, 9.559], [7.552, 5.41, 0.448], [5.53, 3.024, 5.257], [9.935, 6.184, 2.116], [9.94, 10.346, 9.551], [9.172, 7.209, 7.504], [4.549, 3.008, 7.882], [2.485, 5.843, 3.094], [6.107, 3.538, 10.54], [3.158, 9.583, 8.803], [1.263, 3.744, 10.076], [9.782, 3.457, 1.83], [10.494, 10.74, 1.114], [4.149, 5.095, 1.232], [10.213, 7.985, 10.846], [3.5, 2.969, 10.974], [1.032, 7.98, 5.815], [7.973, 7.916, 1.75], [5.79, 0.487, 6.837], [8.698, 3.223, 10.379], [9.009, 1.168, 2.847], [0.434, 2.165, 5.407], [7.568, 5.107, 8.864], [7.968, 4.809, 3.553], [9.41, 7.743, 4.79], [5.761, 8.678, 7.298], [0.782, 5.672, 6.959], [3.515, 8.822, 0.251], [10.065, 5.375, 10.584], [0.116, 4.82, 4.368], [4.391, 7.463, 2.418], [7.977, 7.684, 9.908], [6.737, 2.847, 2.167], [3.67, 9.564, 5.786], [2.515, 4.096, 5.217], [3.115, 9.773, 2.681], [3.398, 4.876, 9.341], [5.498, 0.966, 0.647], [9.457, 9.652, 3.193], [10.767, 1.739, 10.536], [0.69, 7.724, 3.129], [7.179, 5.49, 6.176], [1.305, 0.078, 7.598], [2.218, 6.709, 10.71], [8.484, 2.58, 4.944], [2.7, 7.179, 7.894], [10.098, 9.927, 5.987], [1.127, 10.513, 4.623], [8.142, 9.372, 8.041], [7.86, 10.675, 1.15], [3.083, 1.179, 9.108], [9.646, 1.333, 7.045], [5.125, 10.767, 4.188], [3.172, 1.458, 4.801], [7.394, 9.472, 5.205], [1.032, 4.62, 1.33], [5.566, 9.594, 1.669], [3.993, 2.789, 2.564], [9.727, 4.04, 6.831], [6.256, 10.069, 10.157], [6.629, 7.28, 4.092], [0.397, 8.098, 8.345], [4.839, 5.107, 3.799], [7.523, 2.726, 7.403]], "Si": [[9.204, 10.823, 2.072], [7.511, 4.328, 10.241], [1.225, 7.194, 7.239], [10.856, 0.154, 10.629], [4.11, 8.891, 1.718], [4.012, 5.93, 2.64], [6.332, 10.599, 0.687], [2.226, 10.876, 8.961], [8.879, 2.673, 6.503]], "Ta": [[3.875, 3.194, 4.371], [3.199, 10.638, 4.352], [8.894, 6.745, 0.647], [0.129, 0.546, 6.233], [0.575, 5.754, 2.878], [9.749, 8.502, 9.138], [2.561, 4.894, 0.03], [0.005, 8.806, 4.46], [10.466, 3.616, 0.03], [2.875, 3.064, 8.851], [3.329, 7.851, 9.583], [6.592, 8.639, 9.026], [5.665, 9.959, 5.863], [8.382, 3.006, 3.035], [5.133, 2.77, 0.928]], "Ti": [[5.859, 2.342, 6.921], [6.655, 5.584, 4.509], [0.791, 4.072, 6.057]]}}, "structure_relaxed_by_dft": {"cubic_cell_side_angstrom": 10.986, "positions_angstrom": {"Ga": [[7.987, 8.338, 3.569], [8.519, 5.458, 7.388], [8.676, 8.685, 6.344]], "O": [[1.566, 3.034, 7.484], [1.395, 10.685, 10.248], [5.153, 7.38, 9.546], [7.481, 5.382, 0.452], [5.545, 2.907, 5.192], [9.898, 6.161, 2.102], [9.97, 10.327, 9.51], [9.16, 7.208, 7.498], [4.444, 3.099, 7.709], [2.497, 5.694, 2.936], [6.036, 3.493, 10.466], [3.192, 9.515, 8.751], [1.234, 3.802, 9.983], [9.696, 3.443, 1.806], [10.491, 10.795, 1.118], [4.264, 4.981, 1.202], [10.163, 8.001, 10.877], [3.414, 2.919, 10.934], [1.027, 7.953, 5.822], [7.903, 7.862, 1.804], [5.707, 0.442, 6.859], [8.633, 3.223, 10.305], [8.877, 1.168, 2.846], [0.4, 2.184, 5.318], [7.476, 5.126, 8.822], [7.919, 4.854, 3.516], [9.377, 7.737, 4.79], [5.791, 8.588, 7.237], [0.768, 5.63, 6.961], [3.504, 8.802, 0.226], [9.981, 5.4, 10.511], [0.098, 4.799, 4.359], [4.384, 7.39, 2.364], [7.953, 7.668, 9.899], [6.648, 2.899, 2.176], [3.67, 9.472, 5.722], [2.504, 4.098, 5.24], [3.101, 9.704, 2.659], [3.398, 4.857, 9.344], [5.478, 0.968, 0.686], [9.465, 9.627, 3.156], [10.754, 1.776, 10.44], [0.751, 7.663, 3.144], [7.163, 5.437, 6.155], [1.341, 0.058, 7.573], [2.241, 6.664, 10.734], [8.451, 2.614, 4.943], [2.734, 7.112, 7.84], [10.099, 9.921, 5.97], [1.13, 10.478, 4.598], [8.14, 9.367, 8.047], [7.858, 10.605, 1.096], [3.175, 1.176, 9.018], [9.622, 1.335, 7.037], [5.117, 10.759, 4.164], [3.134, 1.442, 4.846], [7.417, 9.529, 5.174], [0.95, 4.546, 1.287], [5.563, 9.539, 1.663], [3.896, 2.753, 2.574], [9.686, 4.023, 6.848], [6.207, 10.044, 10.098], [6.544, 7.344, 4.178], [0.451, 8.026, 8.388], [4.836, 5.071, 3.805], [7.453, 2.698, 7.394]], "Si": [[9.175, 10.807, 2.049], [7.427, 4.317, 10.186], [1.236, 7.146, 7.229], [10.872, 0.194, 10.58], [4.104, 8.838, 1.695], [4.052, 5.847, 2.589], [6.31, 10.559, 0.672], [2.29, 10.834, 8.914], [8.826, 2.665, 6.511]], "Ta": [[3.852, 3.164, 4.383], [3.193, 10.592, 4.32], [8.819, 6.731, 0.65], [0.163, 0.579, 6.216], [0.562, 5.714, 2.86], [9.746, 8.479, 9.139], [2.547, 4.835, 0.081], [0.025, 8.778, 4.438], [10.4, 3.63, 10.985], [2.855, 3.057, 8.807], [3.333, 7.774, 9.549], [6.567, 8.599, 8.986], [5.646, 9.899, 5.825], [8.317, 3.023, 3.039], [5.082, 2.783, 0.946]], "Ti": [[5.793, 2.302, 6.891], [6.626, 5.615, 4.507], [0.782, 4.03, 6.045]]}}, "run_times": ["melt and quench on the learned potential PET-MAD-S 1.6 (with VASP's single points, to correct its pressure), 6 runs (96 to 100 atoms): 7,118 to 7,657 s each on 4 vCPUs (AMD EPYC).", "r²SCAN+rVV10 relaxation in VASP, 6 runs (96 to 100 atoms): 1,536 to 2,995 s each on 16 vCPUs (AMD EPYC, Intel Xeon).", "r²SCAN response to a field in VASP, 4 runs (96 to 100 atoms): 1,086 to 2,552 s each on 16 vCPUs (AMD EPYC, Intel Xeon).", "r²SCAN response to a field in VASP (again, by damped steps, as the Born charges had missed their sum rule) (100 atoms): 2,189 s on 16 vCPUs (Intel Xeon).", "r²SCAN+rVV10 force constants in VASP, 4 runs (96 to 100 atoms): 1,283 to 1,474 s each on 16 vCPUs (AMD EPYC).", "r²SCAN+rVV10 elastic constants in VASP, 4 runs (96 to 100 atoms): 1,887 to 3,533 s each on 16 vCPUs (AMD EPYC, Intel Xeon).", "HSE06 levels in VASP, 4 runs (96 to 100 atoms): 169 to 266 s each on 16 vCPUs (AMD EPYC).", "r²SCAN optical spectrum in VASP, 4 runs (96 to 100 atoms): 806 to 955 s each on 16 vCPUs (AMD EPYC, Intel Xeon).", "r²SCAN+rVV10 elastic constants in VASP, with no result, 2 runs: 2,260 to 2,802 s each on 16 vCPUs (AMD EPYC)."]}